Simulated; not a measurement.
{"formula": "IO2F", "space_group": "P2_12_12_1", "property": "phonon spectrum", "method": {"name": "harmonic phonons by finite displacements in r²SCAN+rVV10", "program": "The DFT code for the forces and phonopy 4.13 for the dynamical matrices, with our own scripts for the force constants, their interpolation and the sums", "known_error": "In our tests of r²SCAN on insulators without moments, the highest optical frequency at Γ, without any longitudinal shift, was typically 1.3% from the measured one (91 crystals) and the entropy at 298 K 1.2% (62), with nine in ten within about 6 and 4%, but one soft polar mode was 30% too low. Those tests had phonopy's usual interpolation, and not this one, which hasn't been tested against measurement. It's least sure for the softest sound waves, which it can make too stiff or too soft, and so for the displacements, above all in layers, chains or molecules."}, "notes": ["The force constants are from frozen waves at 8 distinct wavevectors, on a superlattice that is at least 10 Å across. One further wave was calculated apart, and the interpolation doesn't use it.", "The LO–TO splitting is from Born charges and ε∞ found by perturbation theory with r²SCAN.", "The optical frequencies at Γ are without the shift of the longitudinal modes.", "The sums over the modes are given whether or not the crystal survives to each temperature, and leave out anharmonicity and thermal expansion.", "An instability between the calculated wavevectors could be missed, as could a weak one to a uniform strain.", "The Debye temperature is that of a Debye spectrum with the same mean frequency, and can lie far from the usual one, which rests on the sound waves.", "Wavevectors q are in the reciprocal axes of the conventional cell.", "The values leave out spin–orbit coupling.", "The remaining notes are on the crystal's structure and ground state.", "The gap of a halide in r²SCAN+rVV10 is typically 25 to 35% too narrow, by our tests.", "With spin–orbit coupling a gap in r²SCAN+rVV10 is usually too narrow, so it needn't be nearer the real one than the gap without."], "caution": "Some of these results are doubtful; see the notes after them.", "values": {"has_imaginary_modes": false, "highest_frequency_cm-1": 856, "optical_frequencies_at_gamma_cm-1": [70, 71, 94, 116, 124, 125, 129, 131, 134, 137, 148, 151, 157, 187, 188, 189, 200, 212, 220, 222, 236, 247, 249, 292, 322, 327, 335, 344, 345, 350, 370, 377, 408, 499, 513, 515, 531, 645, 647, 690, 757, 773, 799, 816, 849], "highest_longitudinal_frequency_at_gamma_cm-1": 856, "frequencies_at_zone_boundary_cm-1": {"q = (1/2, 1/2, 0)": [45, 45, 63, 63, 84, 84, 116, 116, 121, 121, 128, 128, 150, 150, 153, 153, 181, 181, 193, 193, 205, 205, 230, 230, 296, 296, 300, 300, 338, 338, 345, 345, 373, 373, 394, 394, 509, 509, 521, 521, 696, 696, 704, 704, 806, 806, 823, 823], "q = (0, 0, 1/2)": [46, 46, 47, 47, 75, 75, 111, 111, 130, 130, 136, 136, 145, 145, 152, 152, 184, 184, 208, 208, 214, 214, 230, 230, 248, 248, 306, 306, 329, 329, 348, 348, 367, 367, 397, 397, 510, 510, 525, 525, 646, 646, 761, 761, 789, 789, 853, 853], "q = (1/2, 0, 1/2)": [58, 58, 66, 66, 92, 92, 100, 100, 130, 130, 130, 130, 142, 142, 154, 154, 197, 197, 200, 200, 211, 211, 213, 213, 252, 252, 320, 320, 330, 330, 344, 344, 380, 380, 389, 389, 515, 515, 525, 525, 649, 649, 713, 713, 802, 802, 841, 841], "q = (0, 1/2, 1/2)": [60, 60, 63, 63, 86, 86, 104, 104, 120, 120, 133, 133, 156, 156, 159, 159, 177, 177, 200, 200, 207, 207, 214, 214, 300, 300, 303, 303, 329, 329, 356, 356, 359, 359, 397, 397, 512, 512, 527, 527, 671, 671, 736, 736, 800, 800, 835, 835], "q = (1/2, 1/2, 1/2)": [61, 61, 61, 61, 93, 93, 93, 93, 125, 125, 125, 125, 150, 150, 150, 150, 194, 194, 194, 194, 212, 212, 212, 212, 298, 298, 298, 298, 345, 345, 345, 345, 382, 382, 382, 382, 515, 515, 515, 515, 699, 699, 699, 699, 816, 816, 816, 816], "q = (0, 1/2, 0)": [62, 62, 66, 66, 82, 82, 94, 94, 117, 117, 137, 137, 145, 145, 168, 168, 176, 176, 199, 199, 202, 202, 229, 229, 293, 293, 308, 308, 325, 325, 350, 350, 365, 365, 399, 399, 501, 501, 546, 546, 671, 671, 756, 756, 781, 781, 836, 836], "q = (1/2, 0, 0)": [63, 63, 63, 63, 69, 69, 102, 102, 124, 124, 137, 137, 149, 149, 160, 160, 189, 189, 205, 205, 211, 211, 214, 214, 249, 249, 325, 325, 335, 335, 347, 347, 362, 362, 398, 398, 509, 509, 536, 536, 646, 646, 729, 729, 792, 792, 841, 841]}, "dispersion_cm-1": {"(ζ, 0, 0)": {"ζ = 0": [0, 0, 0, 70, 71, 94, 116, 125, 125, 130, 134, 134, 137, 148, 157, 161, 187, 189, 193, 200, 212, 220, 222, 237, 247, 249, 322, 327, 334, 335, 344, 346, 350, 377, 382, 409, 499, 513, 515, 567, 645, 647, 690, 772, 773, 816, 834, 849], "ζ = 1/4*": [33, 37, 43, 70, 73, 89, 109, 110, 126, 128, 133, 137, 147, 151, 157, 158, 183, 190, 200, 203, 210, 214, 219, 228, 249, 249, 323, 326, 334, 339, 340, 350, 350, 373, 388, 406, 503, 514, 519, 557, 646, 646, 702, 755, 780, 806, 836, 848], "ζ = 1/2": [63, 63, 63, 63, 69, 69, 102, 102, 124, 124, 137, 137, 149, 149, 160, 160, 189, 189, 205, 205, 211, 211, 214, 214, 249, 249, 325, 325, 335, 335, 347, 347, 362, 362, 398, 398, 509, 509, 536, 536, 646, 646, 729, 729, 792, 792, 841, 841]}, "(0, ζ, 0)": {"ζ = 0": [0, 0, 0, 70, 71, 94, 120, 125, 125, 129, 131, 134, 137, 148, 151, 158, 187, 188, 189, 200, 212, 220, 222, 236, 247, 292, 305, 322, 327, 335, 345, 350, 352, 370, 392, 409, 499, 515, 531, 569, 645, 690, 757, 762, 773, 799, 816, 854], "ζ = 1/4*": [33, 35, 52, 72, 78, 90, 105, 113, 116, 121, 135, 136, 142, 150, 160, 165, 176, 182, 195, 201, 209, 214, 218, 235, 273, 292, 300, 323, 324, 335, 340, 355, 358, 368, 393, 406, 500, 511, 533, 560, 654, 684, 758, 759, 776, 791, 824, 848], "ζ = 1/2": [62, 62, 66, 66, 82, 82, 94, 94, 117, 117, 137, 137, 145, 145, 168, 168, 176, 176, 199, 199, 202, 202, 229, 229, 293, 293, 308, 308, 325, 325, 350, 350, 365, 365, 399, 399, 501, 501, 546, 546, 671, 671, 756, 756, 781, 781, 836, 836]}, "(0, 0, ζ)": {"ζ = 0": [0, 0, 0, 70, 82, 94, 116, 125, 129, 129, 131, 134, 137, 150, 151, 157, 188, 189, 200, 201, 212, 220, 223, 236, 247, 249, 292, 322, 329, 335, 344, 345, 370, 372, 377, 409, 512, 513, 515, 531, 645, 647, 757, 771, 773, 799, 849, 856], "ζ = 1/4*": [24, 25, 37, 64, 68, 103, 108, 116, 127, 130, 132, 139, 141, 147, 150, 157, 185, 187, 199, 211, 214, 218, 221, 236, 247, 249, 296, 318, 325, 337, 342, 348, 366, 370, 386, 406, 510, 512, 519, 529, 645, 647, 758, 765, 781, 796, 850, 855], "ζ = 1/2": [46, 46, 47, 47, 75, 75, 111, 111, 130, 130, 136, 136, 145, 145, 152, 152, 184, 184, 208, 208, 214, 214, 230, 230, 248, 248, 306, 306, 329, 329, 348, 348, 367, 367, 397, 397, 510, 510, 525, 525, 646, 646, 761, 761, 789, 789, 853, 853]}}, "density_of_states": {"bin_width_cm-1": 50, "percent_of_modes": [2, 11, 15, 12, 10, 4, 11, 8, 1, 0, 8, 0, 1, 3, 3, 3, 6, 0]}, "mean_frequency_cm-1": 324, "mean_frequency_by_element_cm-1": {"I": 198, "O": 408, "F": 282}, "debye_temperature_of_the_mean_frequency_K": 622, "widest_gap_cm-1": 90, "branch_groups": [{"branches": 24, "range_cm-1": [0, 237], "kinetic_energy_percent": {"I": 40, "O": 31, "F": 30}}, {"branches": 12, "range_cm-1": [247, 409], "kinetic_energy_percent": {"O": 78, "F": 12}}, {"branches": 4, "range_cm-1": [499, 569], "kinetic_energy_percent": {"F": 81, "I": 12}}, {"branches": 8, "range_cm-1": [645, 856], "kinetic_energy_percent": {"O": 87, "I": 10}}], "zero_point_energy_meV_per_atom": 60.3, "vibrational_free_energy_meV_per_atom": {"50 K": 60, "100 K": 57, "200 K": 45, "298 K": 24, "600 K": -77, "1000 K": -267}, "vibrational_entropy_J_per_K_mol_atoms": {"50 K": 2.4, "100 K": 7.4, "200 K": 16.7, "298 K": 24.0, "600 K": 39.2, "1000 K": 51.3}, "isochoric_heat_capacity_J_per_K_mol_atoms": {"50 K": 4.6, "100 K": 10.2, "200 K": 16.5, "298 K": 19.7, "600 K": 23.2, "1000 K": 24.3}, "isochoric_specific_heat_at_298_K_J_per_g_K": 0.444, "mean_on_site_force_constant_N_per_m": {"I": 559, "O": 213, "F": 123}, "rms_displacement_along_one_axis_at_298_K_Å": {"I": 0.091, "O": 0.116, "F": 0.135}, "rms_displacement_along_one_axis_at_0_K_Å": {"I": 0.036, "O": 0.064, "F": 0.07}, "rms_displacement_by_axis_at_298_K_Å": {"I": {"a": 0.099, "b": 0.09, "c": 0.085}, "O": {"a": 0.118, "b": 0.116, "c": 0.113}, "F": {"a": 0.154, "b": 0.12, "c": 0.13}}}, "structure": {"cell": {"a": 5.341, "b": 5.613, "c": 7.572}, "sites": [["I", "4a", 0.2092, 0.1071, 0.1677], ["O", "4a", 0.0696, 0.4479, 0.2567], ["O", "4a", 0.1031, 0.1682, 0.9488], ["F", "4a", 0.1313, 0.1793, 0.5808]], "relaxed_in": "r²SCAN+rVV10", "starting_structure": "a measured one from the Crystallography Open Database"}, "ground_state": {"method": "r²SCAN+rVV10", "program": "dft", "energy_above_hull_meV_per_atom": 0, "magnetic_order": "none"}, "notes_on_the_results": {"notes": ["For the interpolation, each force constant, apart from the dipoles' part, which is summed by Ewald's method, is shared among its pair's periodic images, with weights that fall as the seventh power of their distance, and the shares are then adjusted to meet Born and Huang's conditions of rotational invariance and zero stress. That leaves the modes at the superlattice's own wavevectors as they were calculated.", "Calculated apart, the lowest mode is 17 cm⁻¹ at q = (1/8, 0, 0), where the interpolation gives 17.", "The zone's boundary is listed only where a wave doubles the cell. The softest mode there has 76% of its kinetic energy on I, 13% on O and 11% on F.", "The displacements are rough, since they rest on long waves that slide layers, chains or molecules past one another.", "The dispersion's lines are in the reciprocal axes of the conventional cell, and run from Γ up to the wave that doubles the primitive cell. A point with * is interpolated, which is least sure for the lowest branches, and can make a real mode imaginary, or an imaginary one real. At ζ = 0 the longitudinal modes have their shift for that direction.", "The remaining notes are on the crystal's structure and ground state.", "An estimate puts this formula's other structure higher. It rests on a stored DFT result in the DFT code's r²SCAN, shifted by a fit to the scale of the DFT code's r²SCAN+rVV10. Only the shift depends on a structure that a learned potential relaxed."]}, "run_times": {"this_property": ["r²SCAN+rVV10 single point, 2 runs (16 atoms): 26 s (64 k-points) and 34 s (144 k-points) on 4 vCPUs (AMD EPYC).", "r²SCAN+rVV10 single point, 120 runs: from 7 s (16 atoms, 64 k-points) to 2.9 min (128 atoms, 18 k-points) on 16 vCPUs (AMD EPYC), summing to 56 min.", "r²SCAN DFPT permittivity and Born charges with their ground state (16 atoms, 36 k-points, further k-points of its own for the field's response): 16 s on 16 vCPUs (AMD EPYC).", "phonopy, phonon spectrum and thermal properties from given force constants (16 atoms): 5 s on 4 vCPUs (AMD EPYC).", "phonopy, phonon spectrum and thermal properties from given force constants (16 atoms): 20 s on 1 vCPU (Intel Xeon).", "phonopy, phonon density of states from given force constants (16 atoms): 5 s on 1 vCPU (Intel Xeon).", "phonopy, phonon dispersion from given force constants (16 atoms): 1 s on 1 vCPU (Intel Xeon).", "Together these used 15 vCPU-hours."]}}